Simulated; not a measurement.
{"formula": "Mg2Cu2Ga3", "space_group": "C2/m", "property": "relaxed structure and formation energy", "method": {"name": "r²SCAN", "program": "dft", "known_error": "On alloys and other crystals with few anions or none in our tests, it missed measured formation enthalpies by 0.05 eV per atom and volumes by 1.5% on average. Its competing phases and elements may have used any of our builds. Put on one zero, their energies agreed within 0.13 meV per atom in nine of ten, but about one magnetic run in fifty ended in another state."}, "notes": ["A learned potential took the relaxation's first steps, and DFT finished it. No distortion of lower symmetry was looked for, except any that an order of spins or orbitals brings, so the crystal may be unstable against one.", "The hull is built from a list of measured and predicted phases of these elements, in the same method. Most of those were relaxed by a learned potential and then loosely by DFT, which in a few left the potential's cell as it was.", "In our tests the cohesive energies of 22 transition metals missed by 0.4 eV per atom on average, and a compound carries its elements' errors in proportion.", "The states at the Fermi level are averaged over about 0.1 eV.", "A label such as Ga1 counts that element's sites, in the structure's order.", "The formation energy is relative to hcp Mg, fcc Cu and α-Ga.", "Our list of phases has no other structure of this formula, so none was compared."], "structure": {"cell": {"a": 9.453, "b": 4.035, "c": 6.556, "beta": 115.99}, "sites": [["Mg", "4i", 0.348, 0, 0.2126], ["Cu", "4i", 0.3702, 0, 0.7998], ["Ga", "2a", 0, 0, 0], ["Ga", "4i", 0.1242, 0, 0.4502]], "relaxed_in": "r²SCAN", "before_relaxation": {"source": "a calculated one from the Alexandria database", "space_group": "C2/m", "cell": {"a": 9.533, "b": 4.079, "c": 6.679, "beta": 115.97}, "sites": [["Mg", "4i", 0.3488, 0, 0.2126], ["Cu", "4i", 0.3682, 0, 0.7992], ["Ga", "2a", 0, 0, 0], ["Ga", "4i", 0.1225, 0, 0.4497]]}}, "values": {"formation_energy_eV_per_atom": -0.171, "energy_above_hull_meV_per_atom": 33, "cohesive_energy_eV_per_atom": 2.99, "band_gap_eV": 0.0, "states_at_fermi_level_per_eV_per_atom": 0.24, "unenhanced_sommerfeld_coefficient_mJ_per_K2_per_mol_of_atoms": 0.57, "density_g_per_cm3": 5.69, "volume_Å3_per_atom": 16.05, "magnetic_order": "none", "dimensions_of_bonding": 3, "is_polar": false, "nearest_neighbours_Å": {"Cu–Ga": 2.43, "Mg–Cu": 2.7}, "neighbours": {"Mg": "4 Cu (1 at 2.70, 1 at 2.81 and 2 at 2.86 Å), 8 Ga at 2.92 to 3.14 Å and 2 Mg at 3.28 Å", "Cu": "5 Ga (2 at 2.43, 1 at 2.45 and 2 at 2.61 Å), 1 Cu at 2.70 Å and 4 Mg (1 at 2.70, 1 at 2.81 and 2 at 2.86 Å)", "Ga1": "4 Cu at 2.43 Å, 2 Ga at 2.66 Å and 6 Mg (2 at 2.96 and 4 at 3.14 Å)", "Ga2": "3 Cu (1 at 2.45 and 2 at 2.61 Å), 4 Ga (1 at 2.66, 1 at 2.70 and 2 at 2.97 Å) and 5 Mg (2 at 2.92, 2 at 3.12 and 1 at 3.13 Å)"}, "lowest_mixture_of_other_formulas": [{"formula": "MgCuGa2", "space_group": "Cmcm", "share_of_atoms": 0.571, "formation_energy_eV_per_atom": -0.187, "structure_is_by_analogy": true}, {"formula": "MgCuGa", "space_group": "Cmcm", "share_of_atoms": 0.429, "formation_energy_eV_per_atom": -0.224, "structure_is_from": "our own calculations"}], "energy_above_that_mixture_meV_per_atom": 33}, "notes_on_the_results": {"notes": ["The relaxed crystal is itself among the listed phases, one from Alexandria.", "No moments survive from a start with parallel spins."]}, "run_times": {"relaxation_and_ground_state": ["The learned potential PET-MAD, first guess at the structure, which DFT may not use (7 atoms): 19 s on 4 vCPUs (AMD EPYC).", "r²SCAN single point, 3 runs (7 atoms): from 10 s (288 k-points, light settings) to 14 s (288 k-points, spin-polarised, light settings) on 4 vCPUs (AMD EPYC), summing to 35 s.", "r²SCAN single point (7 atoms, 800 k-points): 8 s on 16 vCPUs (AMD EPYC).", "r²SCAN relaxation, 2 runs (7 atoms, 5 steps): 9 s (360 k-points) and 14 s (800 k-points) on 16 vCPUs (AMD EPYC).", "r²SCAN single point with band energies (7 atoms, 400 k-points, bands at 539 k-points): 12 s on 16 vCPUs (AMD EPYC).", "Together these used 15 vCPU-minutes."]}}